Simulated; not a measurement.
{"formula": "MgRh2Bi", "space_group": "P4/mmm", "property": "orbital make-up of the electronic states", "method": {"name": "r²SCAN, with Löwdin's projections of the states", "program": "our DFT code", "known_error": "In our tests on 61 crystals, our DFT code and VASP agreed within 0.05 eV on a centre and 1 point on a share nine times in ten, but another choice of orbitals often changes a share by 10 to 60% of itself, and typically moves a centre by 0.1 eV, or by 0.3 for an early metal's d and 0.7 for a metal's p."}, "notes": ["Our DFT code projects the states on free atoms' orbitals, made orthogonal by Löwdin's method, and our own script averages over energy, so counts and shares are approximate.", "A shell's centre is the mean energy of the middle 80% of its filled states, over all its element's atoms, and its marks are the means around their 10% and 90% points. Its count includes its share of the bonds, so a formally empty shell has one too.", "Energies are from the Fermi level, and states are counted down to −12 eV, or −17 for Bi 6s and Bi 6p. A shell may have gaps between its marks, so its centre is a mean and needn't be a level. Weight in a distant band can pull a mark far out, and the centre too.", "Densities of states are of both spins, and are converged to about 5%, except beside narrow peaks and in dips. Those at the Fermi level are averaged over about 0.1 eV, so beside a steep edge they take in its tail.", "The rest of the states lies in shells that aren't named, such as most elements' outer s, or in no orbital, as between the atoms. Most metals' empty p shells aren't projected on, so their neighbours' counts and shares take in part of that weight.", "These states are calculated without spin–orbit coupling, which would split Bi 6p."], "structure": {"cell": {"a": 4.313, "c": 3.615}, "sites": [["Mg", "1a", 0, 0, 0], ["Rh", "2e", 0, 0.5, 0.5], ["Bi", "1c", 0.5, 0.5, 0]], "relaxed_in": "r²SCAN", "starting_structure": "a calculated one from the Alexandria database"}, "values": {"filled_shells": {"Rh 4d": {"electrons_per_atom": 8.6, "centre_eV": -2.45, "lower_mark_eV": -4.4, "upper_mark_eV": -1.2}, "Bi 6s": {"electrons_per_atom": 1.7, "centre_eV": -12.16, "lower_mark_eV": -13.0, "upper_mark_eV": -6.4}, "Bi 6p": {"electrons_per_atom": 3.3, "centre_eV": -4.71, "lower_mark_eV": -6.4, "upper_mark_eV": -1.7}}, "states_at_the_fermi_level_per_eV_per_atom": 0.32, "mean_states_per_eV_per_atom_in_ranges_from_the_fermi_level": {"−1.5 to 0 eV": 0.66, "−0.3 to 0 eV": 0.32, "0 to 0.3 eV": 0.38, "0 to 1.5 eV": 0.47}, "shares_at_the_fermi_level_percent": {"Rh 4d": 57, "Bi 6p": 18, "Bi 6s": 6, "the rest": 18}, "states_at_the_fermi_level_per_eV_per_atom_of_its_element": {"Rh 4d": 0.36, "Bi 6s": 0.079, "Bi 6p": 0.23}}, "ground_state": {"method": "r²SCAN", "program": "our DFT code", "energy_above_hull_meV_per_atom": 90, "magnetic_order": "none"}, "notes_on_the_results": {"notes": ["Within 1.5 eV of the Fermi level the density of states, per eV and atom and averaged over about 0.1 eV, is highest (1.73) at the lower end of that range. Within 1.5 eV of the Fermi level it is lowest (0.29) at −0.75 eV."]}, "run_times": {"this_property": ["Our DFT code, r²SCAN single point with density of states (4 atoms, 640 k-points, 4,050-point k-mesh for the density of states): 44 s on 4 vCPUs (Intel Xeon)."]}}